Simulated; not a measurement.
{"formula": "SnSe", "space_group": "Cmcm", "property": "Seebeck coefficient against doping and temperature", "of": {"carriers": "holes"}, "method": {"name": "Boltzmann equation at a constant relaxation time, on HSE06's bands with spin–orbit coupling, as our own script fitted them to its levels and r²SCAN's", "program": "The DFT code and BoltzTraP2 26.3.1", "known_error": "In our tests on 16 doped crystals with gaps under 1 eV in r²SCAN, it missed 66 measured coefficients by 20 μV/K in the median, and nine in ten by under 70."}, "notes": ["BoltzTraP2 interpolated the bands from 544 k-points that symmetry leaves distinct, and misses further points near the edges by about 3 meV.", "The undoped values hang on the gap, and the coefficient above all on the assumption that electrons and holes have the same relaxation time. At 300 K they hold only for a perfect crystal, since a real one's defects can outnumber so few carriers.", "Each mass is that of one parabolic band with as many holes and the same conductivity or Seebeck coefficient. Those are of the holes alone, and count the undoped crystal's own among them.", "The values without an axis are for grains of all orientations side by side.", "While one sign of carrier conducts, the coefficient depends on how the relaxation time changes with energy, and not on its length. The second set of values has scattering in proportion to the density of states, which in doped crystals missed measurements by more, nearly always falling short, and sometimes had the wrong sign.", "Doping only moves the Fermi level in the static crystal's bands, which is crude at 10²¹ per cm³. Phonon drag and polarons are left out, and whether the crystal can be so doped or so heated isn't calculated.", "The remaining notes are on the crystal's structure and ground state.", "A real form can lie above another if it is made at high pressure or temperature. DFT can also misrank two forms, as r²SCAN puts rutile above anatase, and hcp Co above bcc."], "caution": "The crystal's structure or ground state is in some doubt; see the notes after the results.", "values": {"net_doping_per_cm3": [1e+18, 1e+19, 1e+20, 1e+21], "seebeck_coefficient_microvolt_per_K": {"300 K": [310, 148, 78, 23], "600 K": [425, 273, 147, 49], "900 K": [144, 335, 201, 78]}, "seebeck_coefficient_with_scattering_by_density_of_states_microvolt_per_K": {"300 K": [236, 74, 3, 8], "600 K": [322, 155, 32, 8], "900 K": [106, 205, 72, 9]}, "seebeck_coefficient_by_axis_microvolt_per_K": {"a": {"300 K": [314, 151, 81, 24], "600 K": [453, 277, 148, 51], "900 K": [382, 358, 202, 83]}, "b": {"300 K": [300, 137, 59, 23], "600 K": [195, 243, 118, 54], "900 K": [-358, 107, 172, 91]}, "c": {"300 K": [308, 148, 78, 22], "600 K": [450, 275, 149, 46], "900 K": [394, 358, 203, 74]}}, "conductivity_over_relaxation_time_1e18_per_ohm_m_s": {"300 K": [0.24, 2.2, 18, 100], "600 K": [0.21, 1.9, 16, 99], "900 K": [0.58, 1.7, 14, 90]}, "conductivity_over_relaxation_time_by_axis_1e18_per_ohm_m_s": {"a": {"300 K": [0.24, 2.3, 19, 110], "600 K": [0.22, 2.0, 18, 110], "900 K": [0.46, 1.8, 15, 98]}, "b": {"300 K": [0.068, 0.6, 3.8, 15], "600 K": [0.065, 0.47, 3.3, 15], "900 K": [0.57, 0.46, 2.7, 14]}, "c": {"300 K": [0.4, 3.7, 30, 190], "600 K": [0.35, 3.2, 28, 180], "900 K": [0.72, 2.8, 24, 160]}}, "undoped_seebeck_coefficient_microvolt_per_K": {"300 K": 169, "600 K": 79, "900 K": 36}, "undoped_seebeck_coefficient_with_scattering_by_density_of_states_microvolt_per_K": {"300 K": 477, "600 K": 159, "900 K": 31}, "undoped_seebeck_coefficient_by_axis_microvolt_per_K": {"a": {"300 K": 774, "600 K": 471, "900 K": 341}, "b": {"300 K": -714, "600 K": -471, "900 K": -388}, "c": {"300 K": 756, "600 K": 470, "900 K": 360}}, "undoped_conductivity_over_relaxation_time_1e18_per_ohm_m_s": {"300 K": 0.00029, "600 K": 0.065, "900 K": 0.55}, "undoped_conductivity_over_relaxation_time_by_axis_1e18_per_ohm_m_s": {"a": {"300 K": 0.00019, "600 K": 0.044, "900 K": 0.37}, "b": {"300 K": 0.00035, "600 K": 0.081, "900 K": 0.71}, "c": {"300 K": 0.00033, "600 K": 0.07, "900 K": 0.58}}, "undoped_carriers_of_each_sign_per_cm3": {"300 K": 730000000000000.0, "600 K": 1.9e+17, "900 K": 1.8e+18}, "fermi_level_below_the_valence_band_top_eV": {"300 K": [-0.02, 0.06, 0.21, 0.47], "600 K": [-0.12, 0.01, 0.18, 0.46], "900 K": [-0.19, -0.07, 0.13, 0.44]}, "conductivity_mass_in_electron_masses": {"300 K": [0.12, 0.13, 0.16, 0.27], "600 K": [0.14, 0.15, 0.17, 0.29], "900 K": [0.17, 0.18, 0.2, 0.31]}, "seebeck_mass_in_electron_masses": {"300 K": [0.24, 0.28, 0.58, 0.77], "600 K": [0.37, 0.41, 0.64, 0.82], "900 K": [0.54, 0.56, 0.69, 0.9]}, "highest_power_factor_over_relaxation_time_1e10_W_per_m_K2_s": {"300 K": 14, "600 K": 42, "900 K": 70}, "doping_at_that_power_factor_per_cm3": {"300 K": 2e+20, "600 K": 3e+20, "900 K": 3e+20}, "seebeck_coefficient_at_that_power_factor_microvolt_per_K": {"300 K": 62, "600 K": 105, "900 K": 133}, "with_a_coefficient_of_at_least_100_microvolt_per_K": {"highest_power_factor_over_relaxation_time_1e10_W_per_m_K2_s": {"300 K": 7.1}, "doping_at_that_power_factor_per_cm3": {"300 K": 4e+19}, "seebeck_coefficient_at_that_power_factor_microvolt_per_K": {"300 K": 101}}, "gap_of_these_bands_eV": 0.45}, "structure": {"cell": {"a": 4.249, "b": 11.787, "c": 4.224}, "sites": [["Sn", "4c", 0, 0.1252, 0.25], ["Se", "4c", 0, 0.3547, 0.25]], "relaxed_in": "r²SCAN+rVV10", "starting_structure": "a calculated one from the Materials Project"}, "ground_state": {"method": "r²SCAN+rVV10", "program": "dft", "energy_above_hull_meV_per_atom": 20, "magnetic_order": "none"}, "notes_on_the_results": {"notes": ["The bands are r²SCAN's, corrected by a fit to HSE06's own levels at 56 k-points. Near the edges the fit misses a point that is left out of it by about 3 meV, on average.", "The bands have a gap of 0.45 eV, against a gap of 0.29 eV in r²SCAN with spin–orbit coupling.", "Within 0.3 eV of their top, the valence bands have maxima at a point near k = (0, 1, 0.33) (2 valleys), at a point near k = (0.41, 0.99, 0) (2 valleys, 0.11 eV lower) and at a point near k = (0.38, 0, 0) (2 valleys, 0.22 eV lower). Here k is in the reciprocal axes of the conventional cell. Valleys with a barrier of under 15 meV between them count as one.", "The undoped crystal's own electrons and holes change the coefficient by 10 μV/K or more up to 10¹⁸ per cm³ at 600 K and up to 10¹⁹ at 900 K, and the second set's often at heavier doping and lower temperature too. Those values hang on the gap, and on giving electrons and holes the same relaxation time.", "The highest power factor is sought among the dopings of 10¹⁷ to 10²¹ per cm³ that give the coefficient the carriers' own sign, and leave the Fermi level within 0.5 eV of the gap. At 300 K its coefficient is under 100 μV/K in size, so the carriers' own conduction of heat would leave a poor thermoelectric.", "The remaining notes are on the crystal's structure and ground state.", "The crystal lies 20 meV per atom above another structure of this formula, one from the Materials Project in space group Pnma.", "In r²SCAN+rVV10, a gap as narrow as this crystal's is often half the real one, or less."]}, "run_times": {"this_property": ["r²SCAN single point, 2 runs (4 atoms): 4 s (120 k-points) and 7 s (420 k-points) on 4 vCPUs (AMD EPYC).", "r²SCAN single point with band energies, 3 runs (4 atoms, 216 k-points): from 6 s (bands at 24 k-points) to 12 s (bands at 203 k-points) on 4 vCPUs (AMD EPYC), summing to 25 s.", "r²SCAN+SOC single point with band energies, 4 runs (4 atoms, 200 k-points): from 10 s (bands at 80 k-points) to 16 s (bands at 208 k-points) on 16 vCPUs (AMD EPYC), summing to 47 s.", "r²SCAN+SOC single point with band energies, 4 runs (4 atoms, 200 k-points): from 14 s (bands at 18 k-points) to 17 s (bands at 22 k-points) on 4 vCPUs (AMD EPYC), summing to 62 s.", "Gaussian-process model of a hybrid's correction to the bands, 3 runs: 1 s each on 4 vCPUs (AMD EPYC), summing to 3 s.", "HSE06+SOC single point with band energies, 2 runs (4 atoms, 75 k-points, light settings): 38 s (bands at 17 k-points) and 59 s (bands at 21 k-points) on 16 vCPUs (AMD EPYC).", "BoltzTraP2, band interpolation and Boltzmann transport (4 atoms, 4 bands, 544 irreducible k-points): 35 s on 4 vCPUs (AMD EPYC).", "BoltzTraP2, band interpolation and search for valleys (4 atoms, 4 bands, 544 irreducible k-points): 29 s on 4 vCPUs (AMD EPYC).", "Together these used 49 vCPU-minutes."]}}